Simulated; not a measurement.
{"material": "amorphous As₂₃Te₇₇", "family": "selector and phase-change alloys", "design": {"base": "Te", "second": "As", "second_percent": 23, "third": null, "third_percent": 0, "fourth": null, "fourth_percent": 0}, "nominal_atomic_percent": {"As": 23.0, "Te": 77.0}, "method": "One cell of this glass, which learned potentials quenched from the melt and DFT then relaxed. One cell's values scatter about the glass's. The melts were cooled under a load, which was chosen to bring six trial glasses near their measured densities. So fast a quench leaves more disorder than a real glass has, and the composition may really crystallise or unmix. VASP then calculated the cells in r²SCAN+rVV10 at one k-point, without spin. A cell counts as relaxed if no force is over 0.15 eV/Å. A learned potential proposes how the ions follow a strain or a field, and directions in which it slides are pinned. That can leave one cell's modulus a fifth too high. The moduli are Voigt's averages, an upper bound. Neighbours are counted within 0.4 Å of the sum of their covalent radii but not across four-membered rings, and their means are over the atoms. The mean bond length averages each kind of bond's median. The formation energy is from the elements' crystals and molecules, whose runs had their own cutoff and k-meshes, with no correction. The electrons' responses are plain r²SCAN's. The spectrum is of independent electrons on a finer mesh, with the empty bands raised by HSE06's shift. Tauc's line is fitted where α is 100,000 to 400,000 per cm. The index is at 1550 nm, from that spectrum alone. The index leaves out the defects' absorption, below the Tauc gap or under 0.25 eV in r²SCAN. A nearly gapless cell's index can be a fifth from the others'.", "check_against_measurements": {"summary": "Against measurements on chalcogenide films and glasses, this method's mean error, and its root-mean-square error in a change, were: density 3% low and 4% (32 cases, and 1 with no value); Young's modulus 14% low and 20% (32 cases); index 7% high and 11% (18 cases); dielectric constant κ 4% high and 24% (8 cases, and 2 with no value); Tauc gap 22% low and 29% (27 cases). Over amorphous materials of all sorts, they were 1% high and 2% for 50 bond lengths, and 1% high and 13% for 53 coordination numbers. Between like materials the Tauc gap did no better than predicting no change. There were too few cases to judge dielectric constant κ. No formation energy or thermal conductivity was compared.", "properties": {"density": {"bar": "met", "least_change_taken_as_resolved": "10%"}, "Young's modulus": {"bar": "missed, with an error in a change of 20%, against a bar of 13% and 44% for predicting no change", "least_change_taken_as_resolved": "22%"}, "refractive index": {"bar": "missed, with an error in a change of 11%, against a bar of 3.5% and 22% for predicting no change", "least_change_taken_as_resolved": "13%"}, "mean bond length": {"bar": "missed, with an error in a change of 2.7% among films, against a bar of 2% and 22% for predicting no change", "least_change_taken_as_resolved": "4%"}, "mean coordination number": {"bar": "missed, with an error in a change of 13% (15% among films), against a bar of 10% and 69% for predicting no change", "least_change_taken_as_resolved": "17%"}}, "failed": {"Tauc gap, between like materials": "an error in a change of 29%, against a bar of 9% and 24% for predicting no change"}}, "atoms_in_the_cell": {"As": 22, "Te": 75}, "density_g_per_cm3": 5.605, "youngs_modulus_gpa": 19.419, "mean_coordination": 2.392, "mean_bond_length_angstrom": 2.745, "formation_energy_ev_per_atom": 0.115, "bulk_modulus_gpa": 15.493, "shear_modulus_gpa": 7.521, "failures": [], "structure_from_the_learned_potential": {"cubic_cell_side_angstrom": 14.682, "positions_angstrom": {"As": [[7.353, 12.811, 3.383], [13.792, 9.759, 5.662], [7.661, 0.21, 1.998], [8.802, 7.38, 5.991], [1.086, 12.628, 3.962], [7.325, 13.909, 14.432], [14.512, 3.286, 11.835], [10.248, 12.513, 9.499], [7.474, 9.454, 5.611], [8.863, 0.492, 12.986], [6.114, 11.984, 12.192], [8.337, 10.575, 7.626], [13.926, 0.119, 9.706], [7.524, 2.526, 12.673], [5.307, 1.027, 2.032], [2.938, 9.134, 13.403], [1.504, 11.772, 1.044], [0.116, 0.018, 3.025], [11.918, 0.607, 11.105], [7.005, 5.647, 9.129], [1.589, 9.432, 9.172], [12.16, 11.742, 8.097]], "Te": [[4.762, 12.7, 3.663], [12.108, 7.912, 4.739], [1.45, 8.711, 5.031], [13.435, 11.435, 3.6], [1.397, 2.082, 4.12], [10.4, 9.596, 3.318], [4.752, 11.028, 10.042], [11.604, 12.755, 11.743], [11.946, 9.409, 9.3], [8.285, 7.878, 0.071], [3.151, 13.356, 9.667], [14.358, 4.002, 0.512], [4.057, 11.185, 0.604], [1.092, 1.065, 11.278], [10.942, 8.523, 0.656], [10.469, 4.001, 7.183], [6.544, 12.533, 7.605], [8.151, 14.413, 6.198], [3.739, 13.589, 13.022], [12.895, 12.76, 0.516], [9.633, 3.609, 11.319], [7.405, 10.703, 1.655], [1.816, 14.391, 0.995], [12.265, 3.351, 3.408], [9.01, 7.28, 8.637], [4.944, 1.18, 14.046], [11.609, 7.254, 12.562], [2.0, 4.374, 12.956], [9.253, 11.946, 14.651], [3.815, 4.177, 10.85], [10.655, 13.293, 2.09], [9.728, 5.382, 2.935], [7.396, 6.981, 2.568], [3.805, 14.488, 5.957], [10.278, 11.679, 6.2], [5.828, 3.619, 1.718], [14.147, 8.072, 8.267], [2.817, 10.775, 6.623], [12.949, 4.646, 5.818], [4.208, 3.896, 6.785], [10.312, 0.404, 8.939], [0.817, 11.757, 13.137], [1.362, 7.771, 11.452], [0.987, 12.975, 6.591], [2.431, 6.017, 6.696], [7.469, 13.899, 10.92], [6.591, 5.941, 5.687], [6.083, 8.367, 11.321], [13.469, 6.166, 2.041], [4.8, 7.353, 14.072], [13.78, 1.929, 7.766], [5.25, 8.493, 6.653], [13.171, 0.683, 14.147], [10.79, 1.782, 0.384], [11.323, 4.611, 13.61], [11.868, 5.455, 9.232], [10.883, 1.196, 4.598], [13.893, 9.261, 13.092], [3.536, 7.04, 1.957], [2.09, 3.198, 1.714], [3.714, 6.801, 9.979], [0.865, 5.834, 4.223], [12.92, 14.524, 5.922], [7.813, 3.176, 8.86], [8.211, 3.744, 0.263], [0.432, 11.598, 9.908], [4.408, 9.617, 2.994], [1.174, 8.168, 0.468], [2.911, 1.733, 8.039], [5.168, 0.81, 9.673], [6.05, 1.378, 5.308], [8.28, 10.178, 11.883], [7.815, 6.013, 11.622], [8.433, 3.714, 4.747], [14.549, 4.424, 9.463]]}}, "structure_relaxed_by_dft": {"cubic_cell_side_angstrom": 14.923, "positions_angstrom": {"As": [[7.481, 13.226, 3.232], [13.99, 10.07, 5.832], [7.837, 0.457, 1.994], [8.899, 7.602, 6.221], [0.893, 13.045, 4.053], [7.558, 14.343, 14.669], [14.693, 3.16, 11.979], [10.197, 12.727, 9.696], [7.565, 9.666, 5.724], [9.283, 0.709, 13.394], [6.353, 12.139, 12.034], [8.334, 10.808, 7.771], [14.058, 0.093, 9.57], [7.898, 2.73, 13.038], [5.496, 1.279, 1.88], [3.075, 9.072, 13.831], [1.857, 11.562, 1.232], [14.46, 0.101, 3.504], [12.024, 0.697, 10.871], [7.112, 5.697, 9.254], [1.394, 9.44, 9.583], [12.12, 11.909, 8.322]], "Te": [[5.011, 12.773, 3.615], [12.417, 8.087, 4.921], [1.414, 8.933, 5.399], [13.673, 11.523, 3.604], [1.14, 2.079, 4.192], [10.716, 9.757, 3.466], [5.034, 11.363, 9.758], [11.667, 13.224, 11.856], [11.983, 9.616, 9.564], [8.569, 8.325, 0.259], [3.33, 13.535, 10.128], [14.585, 3.855, 0.506], [4.334, 10.88, 0.606], [0.947, 0.922, 11.256], [11.27, 8.836, 0.836], [10.583, 4.311, 7.539], [6.583, 12.801, 7.522], [8.247, 14.331, 5.676], [3.375, 14.058, 13.679], [13.28, 12.876, 0.502], [9.953, 3.887, 11.66], [7.872, 10.805, 1.703], [2.201, 14.184, 1.309], [12.47, 3.687, 3.649], [8.922, 7.523, 8.894], [5.148, 1.31, 14.143], [11.519, 7.648, 12.706], [1.935, 4.259, 13.06], [9.506, 12.312, 14.903], [3.804, 4.151, 10.952], [11.065, 13.398, 2.069], [10.009, 5.589, 3.138], [7.608, 7.219, 2.727], [3.897, 14.73, 5.884], [10.369, 11.659, 6.305], [6.07, 3.845, 1.721], [14.149, 8.334, 8.453], [2.869, 11.053, 6.659], [13.672, 4.928, 5.868], [4.328, 3.818, 6.846], [10.559, 0.216, 8.675], [1.028, 11.687, 13.647], [1.067, 7.866, 11.795], [0.836, 13.025, 6.689], [2.534, 5.983, 6.754], [7.534, 14.305, 11.124], [6.741, 6.132, 5.75], [5.672, 8.106, 11.636], [13.774, 6.088, 1.971], [4.891, 7.156, 14.231], [13.971, 2.055, 7.769], [5.238, 8.694, 6.54], [13.278, 0.5, 14.034], [11.093, 1.793, 0.229], [11.524, 5.059, 13.774], [12.065, 5.571, 9.532], [10.924, 1.602, 4.858], [14.046, 9.307, 13.229], [3.486, 7.05, 2.166], [1.965, 2.856, 1.699], [3.65, 6.734, 10.025], [1.004, 5.796, 4.325], [13.052, 14.876, 5.808], [8.299, 3.316, 8.826], [8.486, 4.042, 0.352], [0.541, 11.744, 10.176], [4.55, 9.604, 3.13], [1.327, 8.076, 0.684], [3.008, 1.635, 7.942], [5.303, 0.776, 9.833], [6.195, 1.372, 5.345], [8.339, 10.497, 12.097], [7.745, 6.037, 11.819], [8.59, 3.93, 4.914], [14.657, 4.374, 9.629]]}}, "run_times": ["melt and quench on a learned NEP in LAMMPS, and an anneal on PET-MAD-S 1.6, 6 runs (97 to 103 atoms): 980 to 1,269 s each on 4 vCPUs (AMD EPYC).", "r²SCAN+rVV10 relaxation in VASP, 6 runs (97 to 103 atoms): 1,081 to 2,212 s each on 16 vCPUs (AMD EPYC, Intel Xeon).", "a step, with no result, 4 runs: 95 to 161 s each on 16 vCPUs (AMD EPYC).", "r²SCAN+rVV10 elastic constants in VASP, 5 runs (97 to 103 atoms): 739 to 1,984 s each on 16 vCPUs (AMD EPYC, Intel Xeon).", "HSE06 levels in VASP, 4 runs (97 to 103 atoms): 215 to 327 s each on 16 vCPUs (AMD EPYC, Intel Xeon).", "r²SCAN optical spectrum in VASP, 4 runs (97 to 103 atoms): 570 to 835 s each on 16 vCPUs (AMD EPYC).", "r²SCAN+rVV10 elastic constants in VASP, with no result: 255 s on 16 vCPUs (AMD EPYC)."]}